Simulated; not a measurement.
{"formula": "LiBrO3", "space_group": "P2_1", "property": "effective masses", "method": {"name": "r²SCAN+rVV10 without spin–orbit coupling or phonons, as the bare bands' conductivity masses, averaged over each edge's carriers at 300 K", "program": "The DFT code and BoltzTraP2 26.3.1"}, "notes": ["The layers lie in the ab plane.", "A carrier's mass is the harmonic mean over directions.", "The distance to the next band is the least at one k-point, among the states within 0.1 eV of the edge.", "Coordinates of k are in the reciprocal axes of the conventional cell.", "The remaining notes are on the crystal's structure and ground state.", "The gap in r²SCAN+rVV10 is typically 20 to 30% too narrow, by our tests."], "caution": "Some of these results are doubtful; see the notes after them.", "values": {"electron_mass_mₑ": 5.4, "electron_masses_by_direction_mₑ": {"along b": 3.3, "at 13° from [101]": 7.7, "at 13° from [10−1]": 8.3}, "electron_mass_within_layers_mₑ": 4.7, "electron_density_of_states_mass_mₑ": 13, "effective_density_of_conduction_states_at_300_K_per_cm3": 1.2e+21, "conduction_bottom_at": "near k = (0.17, 0.35, 0.45)", "distance_to_the_next_conduction_band_eV": 0.0, "hole_mass_mₑ": 3.4, "hole_masses_by_direction_mₑ": {"along [101]": 2.2, "along b": 3.3, "along [10−1]": 7.2}, "hole_mass_within_layers_mₑ": 3.5, "hole_density_of_states_mass_mₑ": 5.1, "effective_density_of_valence_states_at_300_K_per_cm3": 2.9e+20, "valence_top_at": "near k = (0.16, 0, 0.33)", "distance_to_the_next_valence_band_eV": 0.15}, "structure": {"cell": {"a": 5.45, "b": 4.971, "c": 5.491, "beta": 96.87}, "sites": [["Li", "2a", 0.1876, 0, 0.5018], ["Br", "2a", 0.2526, 0.5041, 0.153], ["O", "2a", 0.1043, 0.6483, 0.3698], ["O", "2a", 0.1955, 0.1819, 0.1929], ["O", "2a", 0.4536, 0.0556, 0.7534]], "relaxed_in": "r²SCAN+rVV10", "starting_structure": "a calculated one from the Alexandria database"}, "ground_state": {"method": "r²SCAN+rVV10", "program": "dft", "energy_above_hull_meV_per_atom": 92, "magnetic_order": "none"}, "notes_on_the_results": {"notes": ["The remaining notes are on the crystal's structure and ground state.", "Another structure of this formula, one built by analogy with a form of LiIO₃, in space group P6_3, lies 33 meV per atom below the crystal."], "on_the_method": {"known_error": "We have no test on bands as narrow as its electrons' and holes', whose masses depend strongly on the functional, and whose real carriers often hop as small polarons."}}, "run_times": {"this_property": ["r²SCAN+rVV10 single point with band energies, 5 runs (10 atoms, 72 k-points): from 8 s (bands at 109 k-points) to 11 s (bands at 288 k-points) on 16 vCPUs, summing to 47 s.", "r²SCAN+rVV10 single point with band energies (10 atoms, 72 k-points, bands at 1 k-point): 12 s on 4 vCPUs (Intel Xeon).", "BoltzTraP2, band interpolation and Boltzmann transport (10 atoms, 7 bands, 611 irreducible k-points): 9 s on 4 vCPUs (Intel Xeon).", "Together these used 14 vCPU-minutes."]}}